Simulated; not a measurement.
{"formula": "Zr6RhTe2", "space_group": "P-62m", "property": "electric field gradients and quadrupole couplings", "method": {"name": "r²SCAN", "program": "dft", "known_error": "In our tests on 74 crystals, 83 quadrupole couplings of various elements lay typically 10% from the measured ones, and within 25% four times in five, though small ones can be far off."}, "notes": ["The gradients are for atoms at rest. Vzz is the tensor's principal value of largest size. A coupling is the size of eQVzz/h, for the isotope's tabulated quadrupole moment Q (Stone, IAEA, INDC(NDS)-0833, 2021). A site's number counts its element's sites in the structure's order.", "Spin–orbit coupling is left out, which can move the gradients at and beside Te. In our tests it moved some heavy elements' by next to nothing, and Bi's in Bi₂Se₃ by over half."], "caution": "Some of these results are doubtful; see the notes after them.", "values": {"sites": {"Zr1": {"Vzz_1e21_V_per_m2": -8.28, "asymmetry": 0.74, "Vzz_axis": "at right angles to c (towards a neighbouring Rh)", "isotope": "91Zr", "quadrupole_coupling_size_MHz": 35.2, "highest_NQR_line_MHz": 9.72}, "Zr2": {"Vzz_1e21_V_per_m2": -6.87, "asymmetry": 0.4, "Vzz_axis": "along c", "isotope": "91Zr", "quadrupole_coupling_size_MHz": 29.2, "highest_NQR_line_MHz": 8.52}, "Rh": {"Vzz_1e21_V_per_m2": 15.2, "asymmetry": 0.0}, "Te": {"Vzz_1e21_V_per_m2": -6.95, "asymmetry": 0.0}}}, "structure": {"cell": {"a": 7.829, "c": 3.682}, "sites": [["Zr", "3f", 0.4083, 0, 0], ["Zr", "3g", 0.7538, 0, 0.5], ["Rh", "1a", 0, 0, 0], ["Te", "2d", "1/3", "2/3", 0.5]], "relaxed_in": "r²SCAN", "starting_structure": "a calculated one, made by putting other elements into a structure from the Materials Project or the Crystallography Open Database and relaxing it with the learned potential PET-OMat"}, "ground_state": {"method": "r²SCAN", "program": "dft", "energy_above_hull_meV_per_atom": 0, "magnetic_order": "none"}, "notes_on_the_results": {"notes": ["At Rh and Te, a coarser mesh of k-points may change the gradient by up to a quarter, or by 0.04 × 10²¹ V/m² where it is small."]}, "run_times": {"this_property": ["r²SCAN single point with electric field gradients (9 atoms, 2,662 k-points): 23 s on 16 vCPUs (AMD EPYC).", "r²SCAN single point with electric field gradients (9 atoms, 1,088 k-points): 35 s on 4 vCPUs (AMD EPYC).", "Together these used 8.5 vCPU-minutes."]}}